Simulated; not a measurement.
{"title": "Diffusion of La through NbSi₂, by Si vacancies", "series": ["Guests in NbSi₂, on the Si site", "La in silicides, on a non-metal's site"], "method": "Plane-wave PAW DFT in our DFT code, in a neutral periodic cell of the ideal crystal, of fixed size, at 0 K, with no zero-point energy or spin–orbit coupling. The learned potential PET-OMat-S 1.0 proposed starting structures, and gives none of the values. r²SCAN relaxed them with quicker settings: a 2×2×2 k-mesh, a smearing of 0.2 eV, coarser grids, larger cores for a host's late metals, and plane waves that fade out around 390 eV. r²SCAN's energies are single points at those structures, on a 5×5×5 mesh (interpolated from a coarser one) with that cutoff at 390 eV and a search for lower electronic and magnetic states, and are extrapolated from a smearing of 0.1 eV to none. PBEsol, RPBE and optB86b-vdW gave single points on the coarse mesh, with spin only where r²SCAN has moments and with those structures stretched to each one's own lattice, and take r²SCAN's correction for the mesh.", "search": "The potential found 22 forms and tried 73 paths between them. r²SCAN then made 17 relaxations, screened the saddles that could matter by single points, and made 10 climbing-image elastic bands, from bent starts. No saddle's vibrations were calculated. The search allows one vacancy, within 5.5 Å of the guest, and at most one host atom on a wrong site, so it leaves out clusters of vacancies. This is diffusion through the perfect lattice, while in a real film grain boundaries are often much faster.", "definitions": "The migration barrier is the highest saddle of the lowest path found on which the guest can travel without end, over the defect's lowest form. The pair has to travel as a whole, so the vacancy must also get round the guest, or leave it and come back. A binding energy is positive where the two attract. The activation energies are the highest saddle over the lone guest on its site, with and without the cost of making the vacancy, and hold at low temperature while few guests are paired. But where a vacancy costs less than the binding energy, most guests on these sites are paired in equilibrium, so the one with equilibrium vacancies counts from the pair, and equals the migration barrier. Clusters aren't allowed for. A guest that prefers another sort of site has to pay that difference too. A removed host atom goes to a reservoir at either of two limits. Each is where the host meets that pure element (body-centred cubic Nb; diamond-cubic Si) or, if that comes first, where the other element's vacancies cost nothing. Each method has its own limits, which are named as in r²SCAN. These are outer bounds, which ignore antisites, the host's other compounds and any that the guest would form. A relaxation volume is by how much the defect would swell the crystal at a fixed shape (which the bulk modulus also assumes), and directions are on the conventional cell's three axes.", "known_errors": "Against measurements, the main method's activation energies with equilibrium vacancies, taken at a pure element's chemical potential or midway between the two and not at these records' narrower limits, were 51% off on average (2.25 eV, and at worst 101% too high, for Mo in MoSi₂) for 10 cases in TiC, ZrC, NbC, NiAl, MoSi₂, TiSi₂, CoSi₂ and TiN, and 9 were too high. That misses our mark for the values. The other functionals erred alike. The cell's size and the search's limits explain a part. The rest, which wasn't tested, is probably that real samples are off stoichiometry, and diffuse by clusters of defects or along boundaries. So diffusion in a real film may be many decades faster. The barrier wasn't checked apart from the other terms. In tests, a final mesh 1.6 times as dense moved 9 barriers by 0.01 eV on average (0.4% of their size, and 0.03 eV at most), and 21 vacancies' formation energies by 0.03 eV on average (1.4% of their size, and 0.13 eV at most). Cells of twice the size moved 14 barriers by 0.09 eV on average (3.0% of their size, and 0.39 eV at most), and 12 vacancies' formation energies by 0.07 eV on average (2.3% of their size, and 0.29 eV at most). VASP in our DFT code's place moved 7 barriers by 0.01 eV on average (0.3% of their size, and 0.02 eV at most), and 4 vacancies' formation energies by 0.01 eV on average (0.3% of their size, and 0.02 eV at most). The search can miss a lower path or form. Of 53 routes that a test searched again, twice as hard and with other potentials, 4 ended with a saddle or a resting form over 0.1 eV lower, and 2 with one that much higher, by up to 23% of the barrier. Binding energies are less sure in proportion. The denser mesh moved 7 of them by 0.03 eV on average (9% of their size, and 0.06 eV at most), and the larger cells moved 10 by 0.04 eV (10%, and 0.14 eV at most).", "host": {"name": "NbSi₂", "structure": "CrSi₂ type", "space_group": "P6_222 (180)", "r²SCAN lattice constants, Å": [4.795, 4.795, 6.582], "r²SCAN bulk modulus, GPa": 185, "supercell": "162 sites, at least 13.16 Å from their images", "formation energy, eV per atom": {"r²SCAN": -0.54, "PBEsol": -0.66, "RPBE": -0.53, "optB86b-vdW": -0.53}, "r²SCAN mean Bader charges, e": {"Nb": 0.9, "Si": -0.45}, "r²SCAN chemical potentials, in eV from the pure elements'": {"Nb-rich": {"Nb": 0.0, "Si": -0.8}, "Si-rich": {"Nb": -1.61, "Si": 0.0}}}, "values": {"migration barrier, eV": {"r²SCAN": 2.49, "PBEsol": 2.45, "RPBE": 2.45, "optB86b-vdW": 2.42}, "vacancy's formation energy, eV": {"against pure Si": {"r²SCAN": 2.43, "PBEsol": 2.77, "RPBE": 2.29, "optB86b-vdW": 2.43}, "Nb-rich": {"r²SCAN": 1.63, "PBEsol": 1.78, "RPBE": 1.5, "optB86b-vdW": 1.63}, "Si-rich": {"r²SCAN": 2.43, "PBEsol": 2.77, "RPBE": 2.29, "optB86b-vdW": 2.43}}, "activation energy with equilibrium vacancies, eV": {"Nb-rich": {"r²SCAN": 2.49, "PBEsol": 2.45, "RPBE": 2.45, "optB86b-vdW": 2.42}, "Si-rich": {"r²SCAN": 2.49, "PBEsol": 2.57, "RPBE": 2.45, "optB86b-vdW": 2.42}}, "binding energy of the lowest pair, eV": {"r²SCAN": 2.77, "PBEsol": 2.65, "RPBE": 2.59, "optB86b-vdW": 2.58}, "activation energy at a fixed concentration of vacancies, eV": {"r²SCAN": -0.28, "PBEsol": -0.2, "RPBE": -0.15, "optB86b-vdW": -0.17}, "r²SCAN binding energy of a pair 5.06 Å apart, partly with the quicker settings, eV": 0.03, "the path's highest hop that moves the guest": {"in which": "an atom of Si moves 3.13 Å and the guest moves 1.08 Å", "its top over the lowest pair, eV": {"r²SCAN": 2.49, "PBEsol": 2.45, "RPBE": 2.45, "optB86b-vdW": 2.42}}, "directions": "That barrier is for travel along [0 0 1] or any equivalent. A vacancy that goes further than 5.5 Å from the guest wasn't tried, and might open more directions at that barrier.", "migration barrier in all three dimensions (an upper bound), eV": {"r²SCAN": 3.07, "PBEsol": 3.1, "RPBE": 2.96, "optB86b-vdW": 2.92}, "agreement": "r²SCAN, PBEsol, RPBE and optB86b-vdW put the migration barrier from 2.42 to 2.49 eV, a spread of 3% of r²SCAN's value."}, "rates": {"about": "Each is log₁₀ of a rate in s⁻¹, as ν exp(−E/kT) with that functional's energy. ν is 5.3 THz, the frequency in a sine-shaped well of the limiting hop's r²SCAN height, length and mass. That leaves out the entropy and the number of equivalent hops, which can add two or more decades, and an error of 0.1 eV is 0.75 decades at 400 °C.", "one pair's passages over the highest saddle": {"100 °C": {"r²SCAN": -20.9, "PBEsol": -20.4, "RPBE": -20.3, "optB86b-vdW": -19.9}, "400 °C": {"r²SCAN": -5.9, "PBEsol": -5.7, "RPBE": -5.6, "optB86b-vdW": -5.4}, "800 °C": {"r²SCAN": 1.0, "PBEsol": 1.2, "RPBE": 1.2, "optB86b-vdW": 1.4}}}, "the lowest form, in r²SCAN": {"form": "The guest lies off the sites, 1.28 Å from the nearest. Empty sites: Si (1.3 Å from the guest), Si (1.3 Å from the guest).", "guest's nearest atoms' distances, Å": {"Nb": [2.62, 2.62, 3.4, 3.4], "Si": [2.86, 2.86, 2.87, 2.87]}, "guest's Bader charge, e": 0.87, "guest's Bader volume, Å³": 19.6, "guest's moment, μB": 0.0, "relaxation volume, Å³": 13.7, "atoms around the guest (x y z from it, Å)": "Nb -2.02 1.11 -1.25; Nb 1.97 -1.20 1.25; Si -1.91 -1.79 -1.15; Si -0.60 -2.55 1.15; Si 0.70 2.53 -1.16; Si 1.84 1.87 1.16; Nb -3.04 -1.07 1.08; Nb 0.59 -3.16 -1.08; Nb 3.06 1.09 -1.06; Nb -0.59 3.19 1.07"}, "the highest saddle, in r²SCAN": {"on a hop in which": "an atom of Si moves 3.13 Å and the guest moves 1.08 Å", "guest's nearest atoms' distances, Å": {"Nb": [2.73, 2.75, 2.79, 2.87, 3.14], "Si": [2.78, 2.8, 2.86, 2.94, 3.03, 3.14, 3.31, 3.49]}, "guest's Bader charge, e": 0.67, "guest's Bader volume, Å³": 18.7, "guest's moment, μB": 0.0, "relaxation volume, Å³": 16.5, "atoms around the guest (x y z from it, Å)": "Nb 0.15 -2.73 0.13; Nb 0.16 1.66 -2.19; Si -0.35 -0.95 -2.59; Nb -2.28 1.59 0.22; Si -2.50 -1.26 0.07; Si -1.13 0.88 2.48; Nb 1.42 -0.57 2.42; Si 2.69 -1.18 0.16; Si 0.27 3.01 0.11; Nb 2.69 1.61 0.13; Si -1.02 -1.87 2.31; Si 2.59 0.13 -2.06; Si 1.36 2.24 2.31"}, "path": {"about": "Energies here are r²SCAN's with the quicker settings, over form A, which is the lowest with the final ones. These hops can be repeated without end, and each round advances the guest by 2.19 Å along [0 0 1] on average.", "forms": {"A": {"energy, eV": 0.0, "form": "The guest lies off the sites, 1.28 Å from the nearest. Empty sites: Si (1.3 Å from the guest), Si (1.3 Å from the guest)."}, "B": {"energy, eV": 2.06, "form": "The guest is on a site of Si, 0.28 Å from its centre. Empty site: Si (2.9 Å from the guest)."}, "C": {"energy, eV": 1.23, "form": "The guest lies off the sites, 0.96 Å from the nearest. Empty sites: Si (1.0 Å from the guest), Si (1.7 Å from the guest)."}}, "hops": [{"from": "A", "to": "B", "in which": "an atom of Si moves 3.13 Å and the guest moves 1.08 Å", "top, eV": 2.51}, {"from": "B", "to": "C", "in which": "an atom of Si moves 2.7 Å", "top, eV": 2.36}, {"from": "C", "to": "B", "in which": "an atom of Si moves 2.7 Å", "top, eV": 2.36}, {"from": "B", "to": "A", "in which": "an atom of Si moves 3.13 Å and the guest moves 1.08 Å", "top, eV": 2.51}]}, "run_times": ["r²SCAN relaxation of the perfect supercell, in our DFT code (162 atoms): 75 s on 16 vCPUs (AMD EPYC).", "r²SCAN single points at the full cutoff, on the fine mesh with a search for lower electronic states, and on the coarse mesh, in our DFT code, 8 runs (161 to 162 atoms): 35 to 50 s each on one H100.", "single points in PBEsol, RPBE, optB86b-vdW, in our DFT code, 4 runs (161 to 162 atoms): 11 to 39 s each on one H100.", "relaxations of a reference crystal or molecule in each functional, in our DFT code, 8 runs (1 to 9 atoms): 5 to 38 s each on 8 vCPUs (AMD EPYC).", "a search for forms and paths with the learned potential PET-OMat-S 1.0, which only proposes structures (161 atoms): 536 s on 8 vCPUs (Intel Xeon).", "a stretch of the search for the lowest path, which is many r²SCAN relaxations and elastic bands, in our DFT code (161 atoms): 391 s on one H100.", "a search for single sites' forms with the learned potential PET-OMat-S 1.0, which only proposes structures, 2 runs (161 to 162 atoms): 75 to 357 s each on 4 vCPUs (AMD EPYC).", "r²SCAN relaxations of one site, in our DFT code, 2 runs (161 to 162 atoms): 238 to 742 s each on 8 vCPUs (AMD EPYC, AMD EPYC 9755)."]}